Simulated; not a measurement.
{"step": "Si–Si + HF → Si–F + H–Si", "site": "a vacancy of O", "place": "2.0 Å into the amorphous SiO₂ from interface 1, strained Si₀.₇₅Ge₀.₂₅(001) under SiO₂", "stack": "SiO₂ on strained Si₀.₇₅Ge₀.₂₅(001)", "series": ["the reactions of one O vacancy (at O200, a vacancy of O) in a stack of SiO₂ on strained Si₀.₇₅Ge₀.₂₅(001), by the reagent", "the step Si–Si + HF → Si–F + H–Si, at the O vacancy of amorphous SiO₂ in a stack of SiO₂ on strained Si₀.₇₅Ge₀.₂₅(001), by its depth at interface 1, strained Si₀.₇₅Ge₀.₂₅(001) under SiO₂", "Si–Si + HF → Si–F + H–Si, at the vacancy that O200 leaves in a stack of SiO₂ on Si(001) (model 3), and in stacks of the same bonding, by the channel's share of Ge"], "model": "The clean cell has 208 atoms and is 10.9 × 10.9 Å in the plane. It repeats 18 Å of Si₀.₇₅Ge₀.₂₅ and 12 Å of amorphous SiO₂, with no vacuum. In the plane the Si₀.₇₅Ge₀.₂₅ has r²SCAN's lattice constant of Si (a = 5.444 Å). The alloy is ordered, but its atoms that bond to the film's anions are all Si, and so are those that bear H. Its band edges are those of a 16-atom cell of another order, which in r²SCAN lay within 0.06 eV (about 10% of the gap) of the mean of six random 64-atom ones. The film is one small, fully bonded network of about 2.2 g/cm³, which stands in for the glass. The channel's atoms with one, two and three bonds to O number 2, 5 and 2 at interface 1, and 2, 5 and 0 at interface 2. The cell has the bonds of a model of SiO₂ on Si(001). That is one of 48 networks that were annealed by switching bonds under a model of springs, with six H atoms on chosen sorts of site. The learned potential PET-MAD relaxed the lowest, and r²SCAN chose among eight for a low energy, a clean gap, a small field in the channel and a usual density. The cell was aged until 47 anneals and pushes with PET-MAD proposed nothing that r²SCAN put 0.01 eV lower. r²SCAN then relaxed its atoms and its period. A real interface has many local structures, and this is only one. The disorder of so small a cell leaves a built-in field of about 0.5 V/nm in the film, in HSE06, which shifts its levels with depth. The alloy's order has two planes of pure Si and two of half Ge in turn, which a trend with depth will follow. The three planes beside interface 2 have no Ge.", "method": "Plane-wave PAW DFT in our DFT code, with waves that fade out about a cutoff of 510 eV and end at 561, the one k-point (¼, ¼, ¼) and 0.01 eV of Gaussian smearing. A model of springs sketched routes for this step, with its possible partners and the sides from which they meet. A learned potential followed those, and proposed 2 routes. The meta-GGA r²SCAN took a single point at each one's top, and relaxed the ends of each, with all atoms free in a fixed lattice. It ran a climbing-image nudged elastic band of five inner images on 1 of them. The screened hybrid HSE06 then relaxed that route's ends and band again. The values in the double range-separated hybrid HISS are single points on HSE06's structures. The values in r²SCAN+rVV10 and the GGA RPBE are single points on r²SCAN's structures. The periodic images of each stage's fitted dipole are removed by this study's own model of layered dielectrics. Every functional's start, top and end were solved with a search for lower electronic states. This is one step at one site of one model, and another mechanism can be lower. The energies have no vibrations, tunnelling or temperature.", "known_errors": "Against 10 measured activation energies of H₂'s reaction with dangling bonds and of the H's loss, with zero-point terms, HSE06 was 0.35 eV off on average (16% of their size). That missed our marks, but beat predicting no change between like cases. The others' mean misses were: HISS 0.36 eV (17%), r²SCAN 0.39 eV (18%). At the Si and Ge of a channel, its barriers counted from H₂ in the gas were on average 0.33 eV too low (21%), and its energies to free an H atom 0.48 eV too high (18%). Some of the measured barriers count from H₂ dissolved in the oxide, which could move that first error by 0.1 eV (6%) either way. Those are all in Si, SiGe, SiC or SiO₂, and no other material's, passivant's or step's energy was checked. In 162 cases drawn at random, a wider search from another seed found a top over 0.1 eV lower in r²SCAN for 11, by up to 1.05 eV (65% of its barrier). In 124 cases, VASP's r²SCAN barrier on the same structures differed by 0.01 eV on average (0.9%). A site alone was relaxed once from the clean stack's structure, with no search for lower forms. ", "notes": ["In HSE06 and r²SCAN an atom over 5 Å away moves by over 0.4 Å between the ends, so the energies may include a change in the stack itself."], "conventions": "The reaction energy is the end's less the start's. Each is this route's own local minimum, with the reactants or the products side by side, and their lowest form can lie well under it. Atoms keep their numbers in the clean stack, but for added ones and the site's own H, which follow those, and z runs across the layers. Each near atom is given in one periodic image, so a bond may cross the cell's edge. An IAO charge is an atom's charge in our DFT code's intrinsic atomic orbitals.", "bonds_in_HSE06": {"broken": ["Si105–Si117", "F209–H210"], "formed": ["Si105–H210", "Si117–F209"]}, "barrier_eV": {"HSE06": 1.14, "HISS": 1.19, "r²SCAN": 1.05, "r²SCAN+rVV10": 1.07, "RPBE": 1.11}, "reverse_barrier_eV": {"HSE06": 2.6, "HISS": 2.95, "r²SCAN": 2.54, "r²SCAN+rVV10": 2.5, "RPBE": 2.1}, "reaction_energy_eV": {"HSE06": -1.46, "HISS": -1.76, "r²SCAN": -1.49, "r²SCAN+rVV10": -1.44, "RPBE": -1.0}, "eV over the neutral site alone and HF in the gas": {"start": {"HSE06": -0.01, "HISS": -0.06, "r²SCAN": -0.21, "r²SCAN+rVV10": -0.38, "RPBE": 0.38}, "top": {"HSE06": 1.14, "HISS": 1.13, "r²SCAN": 0.84, "r²SCAN+rVV10": 0.69, "RPBE": 1.49}, "end": {"HSE06": -1.46, "HISS": -1.82, "r²SCAN": -1.7, "r²SCAN+rVV10": -1.81, "RPBE": -0.62}}, "agreement_of_the_functionals": {"spread_of_the_barrier": "0.14 eV, or 12% of HSE06's barrier", "all_give_the_reaction_energy_one_sign": true}, "paths": {"HSE06": {"distance_along_it_angstrom": [0.0, 0.89, 1.69, 2.61, 3.55, 4.55, 5.54], "uncorrected_energy_eV": [0.0, 0.19, 0.6, 1.14, -0.69, -1.34, -1.46], "lengths_angstrom": {"Si105–Si117": [2.46, 2.49, 2.6, 2.86, 3.27, 3.57, 3.58], "Si105–H210": [3.36, 2.95, 2.37, 1.88, 1.48, 1.47, 1.48], "Si117–F209": [2.54, 2.47, 2.57, 2.03, 1.64, 1.59, 1.59], "F209–H210": [0.95, 0.94, 0.93, 1.12, 1.84, 2.04, 2.16]}}, "r²SCAN": {"distance_along_it_angstrom": [0.0, 0.85, 1.89, 2.75, 3.81, 4.72, 5.76], "uncorrected_energy_eV": [0.0, 0.11, 0.6, 1.05, -0.84, -1.36, -1.49], "lengths_angstrom": {"Si105–Si117": [2.47, 2.48, 2.61, 2.84, 3.28, 3.56, 3.58], "Si105–H210": [3.39, 3.08, 2.32, 1.88, 1.48, 1.47, 1.48], "Si117–F209": [2.55, 2.49, 2.6, 2.1, 1.64, 1.6, 1.6], "F209–H210": [0.95, 0.95, 0.94, 1.15, 1.91, 2.05, 2.17]}}}, "hydrogen's_vibrations_in_r²SCAN": {"moving_atoms_with_all_others_held": ["H210"], "harmonic_modes_per_cm": {"start": [698, 827, 3263], "top": ["742i", 773, 1456], "end": [707, 858, 2199]}, "zero_point_energy_to_add_eV": {"barrier": {"H": -0.159, "D": -0.112}, "reverse_barrier": {"H": -0.095, "D": -0.067}, "reaction_energy": {"H": -0.063, "D": -0.045}}}, "rates": {"about": "Estimates as (kT/h) exp(−barrier/kT), with any zero-point term above, and with no entropy or tunnelling. They are for atoms that already lie as at that end, so the supply of a reactant isn't in them. A barrier under 0.15 eV has none, nor has a path with no top between its ends, or an end that is held or that lies over a dip. The isotope ratio is from the harmonic partition functions of the modes above. An error of 0.1 eV is a factor of 18 at 125 °C, and of 6 at 400 °C.", "forward at 125 °C": {"log10_per_second": {"HSE06": 0.5, "HISS": -0.1, "r²SCAN": 1.6, "r²SCAN+rVV10": 1.4, "RPBE": 0.9}, "spread_in_decades": 1.7, "rate_over_that_with_D_for_every_moving_H": 4.2}, "forward at 400 °C": {"log10_per_second": {"HSE06": 5.8, "HISS": 5.4, "r²SCAN": 6.5, "r²SCAN+rVV10": 6.3, "RPBE": 6.0}, "spread_in_decades": 1.1, "rate_over_that_with_D_for_every_moving_H": 2.5}, "reverse at 125 °C": {"log10_per_second": {"HSE06": -18.8, "HISS": -23.2, "r²SCAN": -18.0, "r²SCAN+rVV10": -17.5, "RPBE": -12.5}, "spread_in_decades": 10.7, "rate_over_that_with_D_for_every_moving_H": 2.4}, "reverse at 400 °C": {"log10_per_second": {"HSE06": -5.6, "HISS": -8.2, "r²SCAN": -5.2, "r²SCAN+rVV10": -4.9, "RPBE": -1.9}, "spread_in_decades": 6.3, "rate_over_that_with_D_for_every_moving_H": 1.8}}, "electrons_in_HSE06": {"gap of Si₀.₇₅Ge₀.₂₅, eV": 0.91, "start": {"iao_charges": {"F209": -0.49, "H210": 0.46, "Si117": 1.46, "Si105": 0.47}}, "top": {"iao_charges": {"F209": -0.5, "H210": 0.23, "Si117": 1.65, "Si105": 0.47}}, "end": {"iao_charges": {"F209": -0.55, "H210": -0.12, "Si117": 1.89, "Si105": 0.69}}}, "ends_in_HSE06": {"start": [{"atom": "F209", "bonds_angstrom": {"H210": 0.949}}, {"atom": "H210", "bonds_angstrom": {"F209": 0.949}}, {"atom": "Si117", "bonds_angstrom": {"O198": 1.622, "O183": 1.633, "O206": 1.646, "Si105": 2.464}, "bond_angles_degrees": [91.5, 104.7, 106.0, 108.6, 120.2, 122.7]}, {"atom": "Si105", "bonds_angstrom": {"O174": 1.676, "Si100": 2.34, "Ge103": 2.452, "Si117": 2.464}, "bond_angles_degrees": [91.8, 97.1, 102.9, 111.1, 118.6, 130.7]}], "end": [{"atom": "F209", "bonds_angstrom": {"Si117": 1.592}}, {"atom": "H210", "bonds_angstrom": {"Si105": 1.478}}, {"atom": "Si117", "bonds_angstrom": {"F209": 1.592, "O206": 1.601, "O183": 1.607, "O198": 1.609}, "bond_angles_degrees": [102.1, 104.9, 108.5, 109.9, 115.7, 115.8]}, {"atom": "Si105", "bonds_angstrom": {"H210": 1.478, "O174": 1.658, "Si100": 2.247, "Ge103": 2.411}, "bond_angles_degrees": [103.7, 106.9, 108.9, 110.8, 111.6, 114.7]}]}, "near_atoms_in_HSE06_angstrom": {"start": {"H210": [-1.2, -1.39, -0.39], "F209": [-0.62, -1.37, 0.36], "Si117": [-0.19, 0.82, 1.57], "Si105": [0.42, 1.54, -0.71], "O183": [-1.71, 0.41, 1.99], "O198": [0.79, -0.18, 2.4], "Ge103": [2.02, 0.19, -1.98], "O208": [-1.75, -1.46, -1.92], "O206": [0.14, 2.32, 2.18], "O174": [1.14, 2.94, -0.13], "O201": [3.05, -0.71, 1.38], "Si125": [3.23, -0.99, -0.22], "O203": [0.27, -3.19, -1.45], "Si98": [-0.58, -2.47, -2.63], "Si137": [2.21, -0.82, 2.76], "Si100": [-0.87, 2.54, -2.39], "O152": [2.74, -2.52, -0.48], "Si135": [0.82, 3.53, 1.35], "Si126": [-2.4, -0.78, 2.85], "Si123": [1.53, -3.61, -0.53], "O190": [-3.65, 0.15, -1.12], "Si99": [-2.99, -0.48, -2.47], "O188": [0.98, -3.81, 0.95], "O166": [-3.18, -1.9, 1.97], "O168": [-1.29, -1.6, 3.69], "H106": [-1.84, 3.48, -1.77], "Si92": [-2.0, 1.13, -3.86], "O157": [-1.6, -3.96, 1.63], "Si127": [-0.14, -4.57, 1.83], "Ge93": [0.73, 3.88, -3.61]}, "top, those over 0.1 Å from the start": {"H210": [0.0, 0.0, 0.0], "F209": [-0.12, -0.97, 0.54], "Si117": [-0.2, 0.67, 1.72], "Si105": [0.45, 1.59, -0.9], "O183": [-1.75, 0.33, 2.06], "O198": [0.82, -0.07, 2.73], "Ge103": [2.05, 0.2, -2.07], "O208": [-1.8, -1.39, -1.98], "O206": [0.05, 2.25, 2.05], "O201": [2.9, -0.65, 1.35], "O203": [0.2, -3.1, -1.36], "Si98": [-0.64, -2.41, -2.57], "Si100": [-0.89, 2.61, -2.49], "Si126": [-2.46, -0.85, 2.91], "O190": [-3.73, 0.2, -1.17]}, "end, those over 0.1 Å from the start": {"H210": [-0.78, 1.09, -0.46], "F209": [0.27, -0.36, 0.76], "Si117": [-0.09, 0.47, 2.07], "Si105": [0.26, 1.79, -1.24], "O183": [-1.67, 0.23, 2.29], "O198": [0.88, -0.2, 3.17], "Ge103": [1.93, 0.26, -2.07], "O208": [-1.86, -1.31, -2.0], "O206": [0.22, 2.04, 2.0], "O174": [0.96, 2.96, -0.28], "O201": [2.84, -0.63, 1.45], "Si125": [3.05, -0.88, -0.16], "O203": [0.1, -2.95, -1.26], "Si98": [-0.69, -2.34, -2.54], "Si137": [2.35, -0.86, 2.98], "Si100": [-0.9, 2.87, -2.83], "O152": [2.6, -2.43, -0.42], "Si135": [0.8, 3.36, 1.27], "Si126": [-2.47, -0.96, 3.05], "Si123": [1.4, -3.53, -0.51], "O190": [-3.85, 0.25, -1.25], "Si99": [-3.07, -0.34, -2.54], "O188": [0.95, -3.95, 0.96], "O166": [-3.2, -2.04, 2.1], "O168": [-1.34, -1.81, 3.82], "H106": [-1.83, 3.78, -2.12], "Si92": [-2.07, 1.24, -3.98], "O157": [-1.58, -4.09, 1.74], "Si127": [-0.11, -4.7, 1.91], "Ge93": [0.78, 4.1, -3.9]}}, "run_times": ["r²SCAN relaxation in our DFT code (208 atoms): 37 s on 16 vCPUs (AMD EPYC).", "r²SCAN single point with a search for lower states in our DFT code, 5 runs (207 to 209 atoms): 97 to 211 s each on 16 vCPUs (AMD EPYC, Intel Xeon).", "sketches of the reaction's routes from a model of springs: 5 s on 2 vCPUs (AMD EPYC).", "searches for saddles and their ends with a learned potential, and not DFT (209 atoms): 139 s on one shared H100.", "r²SCAN single point in our DFT code, 2 runs (209 atoms): 41 to 70 s each on 16 vCPUs (AMD EPYC 9755, Intel Xeon).", "r²SCAN relaxation of a reaction's end in our DFT code, 5 runs (207 to 209 atoms): 55 to 298 s each on 16 vCPUs (AMD EPYC, Intel Xeon).", "r²SCAN elastic band in our DFT code (209 atoms): 552 s on 16 vCPUs (AMD EPYC).", "HSE06 relaxation in our DFT code (208 atoms): 221 s on 16 vCPUs (AMD EPYC).", "HSE06 single point with a search for lower states in our DFT code, 2 runs (207 to 208 atoms): 29 to 34 s each on one H100.", "HSE06 relaxation of a reaction's end in our DFT code, 2 runs (209 atoms): 191 to 1,579 s each on 16 vCPUs (AMD EPYC, Intel Xeon).", "HSE06 elastic band in our DFT code (209 atoms): 3,562 s on 32 vCPUs (Intel Xeon).", "HSE06 single point with a search for lower states in our DFT code, 3 runs (209 atoms): 483 to 973 s each on 32 vCPUs (AMD EPYC, Intel Xeon).", "HSE06 relaxation of a reaction's end in our DFT code (207 atoms): 14 s on one H100.", "HISS single point with a search for lower states in our DFT code, 3 runs (209 atoms): 466 to 709 s each on 32 vCPUs (AMD EPYC, Intel Xeon).", "HISS single point with a search for lower states in our DFT code (208 atoms): 58 s on one H200.", "HISS single point with a search for lower states in our DFT code (207 atoms): 44 s on one H100.", "RPBE single point with a search for lower states in our DFT code, 5 runs (207 to 209 atoms): 51 to 250 s each on 16 vCPUs (AMD EPYC, Intel Xeon).", "r²SCAN+rVV10 single point with a search for lower states in our DFT code, 5 runs (207 to 209 atoms): 75 to 209 s each on 16 vCPUs (AMD EPYC, Intel Xeon).", "r²SCAN displacements of hydrogen in our DFT code, 3 runs (209 atoms): 127 to 215 s each on 16 vCPUs (AMD EPYC, AMD EPYC 9755)."]}